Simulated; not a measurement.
{"material": "amorphous Sb₁₀Si₅Se₄₉.₃Te₃₅.₇", "family": "chalcogenide glasses", "design": {"Ge": 0, "As": 0, "Sb": 10, "Si": 5, "Ga": 0, "chalcogens": {"Se": 58, "Te": 42}}, "nominal_atomic_percent": {"Sb": 10, "Si": 5, "Se": 49.3, "Te": 35.7}, "method": "One small cell of this glass, which a learned potential quenched from the melt. r²SCAN-D3 in the DFT code relaxed the atoms without spin, in a cell whose volume the potential had set, and HSE06 was run on the result. A gap lies between a cell's highest filled and lowest empty levels at Γ. The gap without tail states leaves about four orbitals per hundred atoms out of each band. The formation energy is from the elements' crystals, with no correction. The quench is many orders of magnitude faster than any real melt's, and the glass has no hydrogen or pores, so a deposited film may be denser or lighter. This composition may crystallise or unmix when it is really melted. In tests r²SCAN-D3 lowered the potential's resting cells by 20 to 75 meV/atom, so the potential's structures are approximate. No glass with Sb and without Ge was compared with measurements. In such selenides this potential has given Sb four Se at 2.72 Å, where measured Ge–Ga–Sb–Se glasses have three at 2.58 Å, so this network may be its artefact.", "check_against_measurements": "None of these values has been checked against measurements.", "atoms_in_the_cell": {"Sb": 8, "Se": 40, "Si": 4, "Te": 29}, "shows_crystalline_order": false, "formation_energy_ev_per_atom": -0.048, "relaxation": {"converged": true, "steps": 55, "energy_change_ev": -4.109, "largest_force_left_ev_per_angstrom": 0.036}, "structure_from_the_learned_potential": {"cubic_cell_side_angstrom": 13.897, "positions_angstrom": {"Sb": [[1.731, 2.254, 6.393], [10.509, 11.44, 6.064], [0.646, 10.612, 5.956], [10.839, 3.46, 5.324], [2.474, 0.852, 3.033], [12.408, 9.411, 8.87], [4.053, 13.151, 0.278], [7.532, 8.134, 13.466]], "Se": [[8.181, 6.52, 5.015], [5.262, 10.966, 11.44], [4.106, 1.659, 7.284], [13.279, 12.875, 6.387], [1.57, 13.229, 1.144], [12.039, 6.879, 2.922], [5.564, 5.095, 7.212], [4.885, 1.041, 2.202], [2.971, 12.571, 4.58], [2.978, 3.919, 4.691], [6.635, 2.889, 4.63], [10.412, 7.659, 8.86], [7.224, 13.454, 13.74], [6.916, 3.505, 11.11], [2.501, 7.631, 5.998], [1.463, 10.304, 8.468], [9.975, 2.358, 13.277], [11.749, 4.342, 9.815], [12.401, 9.111, 6.079], [9.041, 13.652, 5.496], [3.439, 6.253, 13.089], [10.43, 11.499, 9.167], [12.744, 2.563, 3.282], [5.542, 5.927, 2.444], [4.094, 8.089, 11.747], [1.213, 4.085, 8.186], [8.383, 9.848, 6.126], [9.264, 4.614, 2.147], [6.514, 12.629, 8.337], [12.125, 2.007, 7.07], [8.495, 8.261, 1.989], [12.238, 5.474, 6.193], [8.878, 10.134, 12.345], [10.479, 10.941, 3.445], [4.976, 9.29, 8.471], [1.512, 1.31, 11.289], [3.114, 11.656, 12.042], [12.694, 9.432, 11.62], [4.457, 7.231, 9.56], [9.056, 3.926, 7.369]], "Si": [[4.801, 3.36, 5.932], [7.771, 6.247, 2.785], [7.413, 4.578, 5.97], [12.86, 4.027, 7.834]], "Te": [[0.579, 7.25, 8.799], [2.196, 3.497, 0.961], [13.271, 6.033, 10.972], [0.884, 9.298, 0.808], [0.465, 0.036, 8.59], [13.401, 11.799, 12.07], [7.955, 5.727, 10.38], [11.334, 0.755, 2.256], [1.902, 8.139, 3.202], [2.826, 12.51, 8.544], [8.257, 0.467, 7.793], [9.186, 11.867, 0.251], [13.601, 4.116, 13.782], [5.415, 12.665, 5.217], [4.53, 10.56, 1.569], [6.613, 11.234, 3.174], [11.421, 13.285, 10.731], [0.444, 5.784, 3.151], [8.927, 1.87, 10.956], [3.469, 2.223, 12.692], [5.687, 5.162, 13.879], [12.573, 12.216, 2.798], [9.545, 6.381, 12.527], [12.275, 8.112, 0.667], [6.674, 13.107, 11.064], [8.328, 9.044, 8.527], [4.679, 8.84, 5.962], [13.163, 1.696, 12.502], [7.96, 2.764, 0.945]]}}, "structure_relaxed_by_dft": {"cubic_cell_side_angstrom": 13.897, "positions_angstrom": {"Sb": [[1.219, 2.307, 6.324], [10.669, 12.045, 6.254], [0.943, 10.006, 6.292], [10.67, 3.312, 5.389], [2.383, 0.047, 3.395], [12.396, 9.676, 9.326], [4.119, 12.137, 0.524], [7.399, 8.5, 13.664]], "Se": [[7.455, 6.63, 4.858], [5.475, 10.691, 11.46], [3.625, 1.485, 6.964], [13.511, 13.093, 4.9], [1.716, 12.24, 1.506], [11.779, 6.766, 1.99], [5.105, 4.834, 7.308], [4.783, 0.496, 2.514], [3.395, 12.015, 5.054], [2.461, 4.008, 4.693], [6.12, 3.084, 4.446], [10.166, 8.166, 9.362], [7.272, 13.076, 13.668], [6.808, 3.438, 10.69], [1.572, 7.488, 6.391], [1.646, 10.102, 8.867], [9.71, 2.277, 13.164], [11.472, 4.223, 10.008], [12.342, 9.479, 6.598], [8.938, 0.302, 5.648], [3.951, 5.761, 11.833], [10.257, 12.003, 9.415], [12.914, 2.773, 3.726], [5.374, 5.978, 1.822], [4.836, 7.782, 10.928], [0.987, 3.909, 8.404], [8.783, 10.211, 6.241], [8.894, 4.295, 2.42], [6.251, 12.649, 7.828], [11.649, 2.023, 7.46], [8.683, 8.027, 2.0], [12.165, 5.329, 6.273], [9.336, 9.902, 12.558], [10.324, 11.498, 3.649], [5.04, 9.171, 7.431], [2.77, 2.212, 11.091], [3.287, 10.593, 12.421], [13.364, 10.472, 12.011], [6.118, 7.624, 8.926], [8.622, 4.042, 7.25]], "Si": [[4.31, 3.325, 5.815], [7.508, 6.148, 2.622], [6.918, 4.64, 5.929], [12.649, 4.01, 8.063]], "Te": [[0.23, 7.419, 10.081], [2.743, 2.752, 1.441], [12.301, 6.104, 11.618], [1.209, 8.485, 0.316], [0.091, 13.687, 8.218], [13.692, 13.018, 12.536], [8.188, 5.578, 10.308], [12.038, 1.432, 1.826], [1.431, 8.364, 3.062], [2.241, 12.553, 9.316], [7.496, 1.045, 7.629], [9.667, 12.265, 13.511], [0.931, 4.303, 13.85], [5.657, 13.095, 5.145], [5.068, 9.972, 2.156], [7.057, 11.351, 3.337], [12.151, 0.104, 10.515], [0.059, 5.956, 2.827], [8.64, 1.666, 10.837], [3.896, 1.313, 13.188], [5.633, 4.726, 13.423], [12.445, 12.616, 2.724], [8.959, 6.204, 12.854], [12.376, 8.824, 0.153], [6.431, 13.048, 11.174], [8.603, 10.12, 8.799], [3.946, 7.955, 5.533], [0.373, 2.345, 11.978], [7.918, 2.293, 1.113]]}}, "run_times": ["a learned potential's quench at 0.5 K/ps in LAMMPS, 4 melts to a run, 4 runs (400 to 401 atoms): 4,452 to 5,981 s each on 4 vCPUs (AMD EPYC).", "a learned potential's quench of 6 small cells in LAMMPS (81 atoms): 153 s on 4 vCPUs (Intel Xeon).", "r²SCAN-D3 relaxation, 6 runs (79 to 81 atoms): 188 to 1,106 s each on 16 vCPUs (AMD EPYC, Intel Xeon).", "r²SCAN-D3 single point, 6 runs (79 to 81 atoms): 9 to 24 s each on 16 vCPUs (AMD EPYC, Intel Xeon).", "HSE06 single point, 6 runs (79 to 81 atoms): 29 to 45 s each on 16 vCPUs (AMD EPYC, Intel Xeon)."]}